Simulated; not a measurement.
{"formula": "Tl2Pu2Br7", "space_group": "Cmmm", "property": "magnetic ground state among collinear orders", "method": {"name": "r²SCAN+rVV10", "program": "dft", "known_error": "On compounds of Ce, Yb and the actinides in our tests, it told rightly whether a magnet has a net moment or is an antiferromagnet in 29 of 41, and gave moments to 30 of 43 that have no magnetic order."}, "notes": ["The moments are spins alone, and a site's is that within a sphere whose radius is about 0.4 of its atom's shortest bond.", "The values with spin–orbit coupling rest on a further run, with no atom moved and the spins started along c. All the others leave it out. A small change in an actinide's spin doesn't show that the coupling matters little.", "The polarisation is averaged over about 0.1 eV.", "A partly filled 5f shell has several states in r²SCAN, and a calculation can end in one that is up to 0.1 eV per atom above the lowest, with another gap and another ranking of the magnetic orders. In our tests, r²SCAN's volumes for metals with moments on plutonium ran from 6% too small to 10% too large.", "The moments on plutonium are the spins alone, without the orbital moment, which opposes the spin and is usually as large or larger. The real moments on plutonium, and their order, may be quite different, and in many such metals they vanish. With five 5f electrons plutonium's real moment is about 1 μB at most, and with six it is zero, so a larger spin here doesn't mean a larger real moment.", "Without a U, r²SCAN+rVV10 can turn an insulating oxide or halide with moments into a metal.", "r²SCAN+rVV10 can give a metal moments that are too large, or that the real one lacks, and can choose the wrong order."], "caution": "Some of these results are doubtful; see the notes after them.", "structure": {"cell": {"a": 9.105, "b": 11.11, "c": 7.438}, "sites": [["Tl", "4g", 0.2845, 0, 0], ["Pu", "4j", 0, 0.2211, 0.5], ["Br", "2c", 0.5, 0, 0.5], ["Br", "4k", 0, 0, 0.2596], ["Br", "8m", 0.25, 0.25, 0.2463]], "relaxed_in": "r²SCAN+rVV10", "starting_structure": "a calculated one from the Alexandria database"}, "values": {"magnetic_order": "ferromagnetic", "kind_of_order_is_decided_in_this_method": false, "net_moment_μB_per_formula_unit": 11.0, "magnetisation_T": 0.34, "site_moments_μB": {"Pu": 5.22}, "spin_polarisation_at_fermi_level_percent": 100, "whole_band_gap_of_the_insulating_spin_eV": 3.66, "with_spin_orbit": {"sizes_of_spin_moments_μB": {"Pu": 5.05}, "net_spin_moment_μB_per_formula_unit": 10.72}, "without_it_on_the_same_k_points": {"sizes_of_spin_moments_μB": {"Pu": 5.22}, "net_spin_moment_μB_per_formula_unit": 11.0}, "list_of_orders": [{"order": "parallel spins", "energy_meV_per_magnetic_atom": 0}, {"order": "spins opposed in none of the Pu–Pu pairs at 4.60 Å, none at 4.91 Å, none at 6.20 Å and all at 7.44 Å", "energy_meV_per_magnetic_atom": 0.2}, {"order": "spins opposed in none of the Pu–Pu pairs at 4.60 Å, all at 4.91 Å, all at 6.20 Å and none at 7.44 Å", "energy_meV_per_magnetic_atom": 5.2}, {"order": "spins opposed in none of the Pu–Pu pairs at 4.60 Å, all at 4.91 Å, all at 6.20 Å and all at 7.44 Å", "energy_meV_per_magnetic_atom": 5.2}]}, "ground_state": {"method": "r²SCAN+rVV10", "program": "dft", "energy_above_hull_meV_per_atom": 43}, "notes_on_the_results": {"notes": ["By their coarse meshes of k-points, the list's energies can be several meV off.", "The magnetic order is undecided, since the lowest states are too close to rank with confidence. One of them has opposed spins and no net moment, and the values are for another. The pairs that Br bridges at over 140° are Pu–Br–Pu at 6.20 Å (180°).", "This is the lowest state found from 13 collinear starts. The list's distances and energies, per Pu, are from rougher runs with fewer k-points, on the structure relaxed from parallel spins. With the full k-points, and relaxed only where that promised a gain, the best other state lies 0.2 meV per Pu higher. The list leaves out further states, from +8.9 up.", "It is a half-metal, with its gap in the minority spin. DFT can miss strong correlation in the 5f bands of plutonium, so the real states at the Fermi level may be quite different."]}}